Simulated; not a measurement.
{"series": "dissociative adsorption, as the site changes (reaction: PH₂C(CH₃)₃(g) → PHC(CH₃)₃* + H*; crystal: GaAs; face: (001)-β2(2×4); cover of the other sites: none)", "what_changes": "the site", "about": "These values are gathered from the members' own records, and the series may have further members that aren't given here. A pair of members is compared in the methods that have both. The methods disagree on it if two put it in opposite orders, each by more than any stated margin, and it's otherwise too close to tell if one is within that margin. Signs are counted likewise. A percentage is null where the mean size is within the margin. Agreement between methods doesn't show that they're right.", "quantities": [{"quantity": "the barrier from the lowest earlier minimum on the surface to the saddle, in eV", "methods_and_checks": ["Plane-wave PAW DFT on slabs in the DFT code, with no zero-point terms. A learned potential proposed the structures, r²SCAN+rVV10 converged them, and any other method is a single point on those. This sort of step missed our check against measurements. Against 3 measured activation energies of hydrides' and HCl's sticking on Si(001) and Ge(001), with zero-point terms added and the lowest of our mechanisms for each, r²SCAN+rVV10 was off by 0.33 eV on average (98% of their mean size), and too low in each. On the same structures the error was 0.26 eV (77%) in HSE06-D3(BJ), 0.21 eV (62%) in rev-vdW-DF2, 0.19 eV (57%) in RPBE. An apparent activation energy of sticking is only a rough measure of the saddle's energy from the gas. RPBE has no dispersion term, so can put a state that dispersion binds, as it does a large adsorbed molecule, far too high. The methods' agreement is therefore also counted without it."], "members": [{"member": "at a threefold atom at the trench's edge and the dimer atom that it bears (bare Ga and bare As)", "r²SCAN+rVV10": 1.32, "HSE06-D3(BJ)": 1.39, "rev-vdW-DF2": 1.26, "RPBE": 1.17, "ωB97M-V": 1.63}, {"member": "at the two atoms of one dimer (bare As and bare As)", "note": "Its own record lists a doubt. ", "r²SCAN+rVV10": 1.79, "HSE06-D3(BJ)": 1.84, "rev-vdW-DF2": 1.58, "RPBE": 1.5, "ωB97M-V": 2.05}], "agreement": {"margin": 0.03, "all methods but RPBE": {"on_each_member's_sign": {"agree": 2, "disagree": 0}, "on_each_pair's_order": {"agree": 1, "disagree": 0}}, "all methods": {"on_each_member's_sign": {"agree": 2, "disagree": 0}, "on_each_pair's_order": {"agree": 1, "disagree": 0}}, "HSE06-D3(BJ) against r²SCAN+rVV10": {"on_each_member's_sign": {"agree": 2, "disagree": 0}, "on_each_pair's_order": {"agree": 1, "disagree": 0}, "mean_difference": 0.06, "mean_absolute_difference_as_percent_of_the_mean_size": 3.9, "mean_absolute_difference_in_changes_between_members_as_percent_of_their_mean_size": 4.3}, "rev-vdW-DF2 against r²SCAN+rVV10": {"on_each_member's_sign": {"agree": 2, "disagree": 0}, "on_each_pair's_order": {"agree": 1, "disagree": 0}, "mean_difference": -0.135, "mean_absolute_difference_as_percent_of_the_mean_size": 8.7, "mean_absolute_difference_in_changes_between_members_as_percent_of_their_mean_size": 31.9}, "ωB97M-V against r²SCAN+rVV10": {"on_each_member's_sign": {"agree": 2, "disagree": 0}, "on_each_pair's_order": {"agree": 1, "disagree": 0}, "mean_difference": 0.285, "mean_absolute_difference_as_percent_of_the_mean_size": 18.3, "mean_absolute_difference_in_changes_between_members_as_percent_of_their_mean_size": 10.6}, "RPBE against r²SCAN+rVV10": {"on_each_member's_sign": {"agree": 2, "disagree": 0}, "on_each_pair's_order": {"agree": 1, "disagree": 0}, "mean_difference": -0.22, "mean_absolute_difference_as_percent_of_the_mean_size": 14.1, "mean_absolute_difference_in_changes_between_members_as_percent_of_their_mean_size": 29.8}}}, {"quantity": "the largest rise on the whole way from the reactants to the products, any desorption included, in eV", "methods_and_checks": ["Plane-wave PAW DFT on slabs in the DFT code, with no zero-point terms. A learned potential proposed the structures, r²SCAN+rVV10 converged them, and any other method is a single point on those. This sort of step missed our check against measurements. Against 3 measured activation energies of hydrides' and HCl's sticking on Si(001) and Ge(001), with zero-point terms added and the lowest of our mechanisms for each, r²SCAN+rVV10 was off by 0.33 eV on average (98% of their mean size), and too low in each. On the same structures the error was 0.26 eV (77%) in HSE06-D3(BJ), 0.21 eV (62%) in rev-vdW-DF2, 0.19 eV (57%) in RPBE. An apparent activation energy of sticking is only a rough measure of the saddle's energy from the gas. RPBE has no dispersion term, so can put a state that dispersion binds, as it does a large adsorbed molecule, far too high. The methods' agreement is therefore also counted without it."], "members": [{"member": "at a threefold atom at the trench's edge and the dimer atom that it bears (bare Ga and bare As)", "r²SCAN+rVV10": 1.32, "HSE06-D3(BJ)": 1.39, "rev-vdW-DF2": 1.26, "RPBE": 1.17, "ωB97M-V": 1.63}, {"member": "at the two atoms of one dimer (bare As and bare As)", "note": "Its own record lists a doubt. ", "r²SCAN+rVV10": 1.79, "HSE06-D3(BJ)": 1.84, "rev-vdW-DF2": 1.58, "RPBE": 1.5, "ωB97M-V": 2.05}], "agreement": {"margin": 0.03, "all methods but RPBE": {"on_each_member's_sign": {"agree": 2, "disagree": 0}, "on_each_pair's_order": {"agree": 1, "disagree": 0}}, "all methods": {"on_each_member's_sign": {"agree": 2, "disagree": 0}, "on_each_pair's_order": {"agree": 1, "disagree": 0}}, "HSE06-D3(BJ) against r²SCAN+rVV10": {"on_each_member's_sign": {"agree": 2, "disagree": 0}, "on_each_pair's_order": {"agree": 1, "disagree": 0}, "mean_difference": 0.06, "mean_absolute_difference_as_percent_of_the_mean_size": 3.9, "mean_absolute_difference_in_changes_between_members_as_percent_of_their_mean_size": 4.3}, "rev-vdW-DF2 against r²SCAN+rVV10": {"on_each_member's_sign": {"agree": 2, "disagree": 0}, "on_each_pair's_order": {"agree": 1, "disagree": 0}, "mean_difference": -0.135, "mean_absolute_difference_as_percent_of_the_mean_size": 8.7, "mean_absolute_difference_in_changes_between_members_as_percent_of_their_mean_size": 31.9}, "ωB97M-V against r²SCAN+rVV10": {"on_each_member's_sign": {"agree": 2, "disagree": 0}, "on_each_pair's_order": {"agree": 1, "disagree": 0}, "mean_difference": 0.285, "mean_absolute_difference_as_percent_of_the_mean_size": 18.3, "mean_absolute_difference_in_changes_between_members_as_percent_of_their_mean_size": 10.6}, "RPBE against r²SCAN+rVV10": {"on_each_member's_sign": {"agree": 2, "disagree": 0}, "on_each_pair's_order": {"agree": 1, "disagree": 0}, "mean_difference": -0.22, "mean_absolute_difference_as_percent_of_the_mean_size": 14.1, "mean_absolute_difference_in_changes_between_members_as_percent_of_their_mean_size": 29.8}}}, {"quantity": "the saddle's energy from the gas, in eV", "methods_and_checks": ["Plane-wave PAW DFT on slabs in the DFT code, with no zero-point terms. A learned potential proposed the structures, r²SCAN+rVV10 converged them, and any other method is a single point on those. This sort of step missed our check against measurements. Against 3 measured activation energies of hydrides' and HCl's sticking on Si(001) and Ge(001), with zero-point terms added and the lowest of our mechanisms for each, r²SCAN+rVV10 was off by 0.33 eV on average (98% of their mean size), and too low in each. On the same structures the error was 0.26 eV (77%) in HSE06-D3(BJ), 0.21 eV (62%) in rev-vdW-DF2, 0.19 eV (57%) in RPBE. An apparent activation energy of sticking is only a rough measure of the saddle's energy from the gas. RPBE has no dispersion term, so can put a state that dispersion binds, as it does a large adsorbed molecule, far too high. The methods' agreement is therefore also counted without it."], "members": [{"member": "at a threefold atom at the trench's edge and the dimer atom that it bears (bare Ga and bare As)", "r²SCAN+rVV10": -0.05, "HSE06-D3(BJ)": -0.21, "rev-vdW-DF2": 0.12, "RPBE": 0.89, "ωB97M-V": 0.24}, {"member": "at the two atoms of one dimer (bare As and bare As)", "note": "Its own record lists a doubt. ", "r²SCAN+rVV10": 0.41, "HSE06-D3(BJ)": 0.24, "rev-vdW-DF2": 0.44, "RPBE": 1.21, "ωB97M-V": 0.66}], "agreement": {"margin": 0.03, "all methods but RPBE": {"on_each_member's_sign": {"agree": 1, "disagree": 1}, "on_each_pair's_order": {"agree": 1, "disagree": 0}}, "all methods": {"on_each_member's_sign": {"agree": 1, "disagree": 1}, "on_each_pair's_order": {"agree": 1, "disagree": 0}}, "HSE06-D3(BJ) against r²SCAN+rVV10": {"on_each_member's_sign": {"agree": 2, "disagree": 0}, "on_each_pair's_order": {"agree": 1, "disagree": 0}, "mean_difference": -0.165, "mean_absolute_difference_as_percent_of_the_mean_size": 71.7, "mean_absolute_difference_in_changes_between_members_as_percent_of_their_mean_size": 2.2}, "rev-vdW-DF2 against r²SCAN+rVV10": {"on_each_member's_sign": {"agree": 1, "disagree": 1}, "on_each_pair's_order": {"agree": 1, "disagree": 0}, "mean_difference": 0.1, "mean_absolute_difference_as_percent_of_the_mean_size": 43.5, "mean_absolute_difference_in_changes_between_members_as_percent_of_their_mean_size": 30.4}, "ωB97M-V against r²SCAN+rVV10": {"on_each_member's_sign": {"agree": 1, "disagree": 1}, "on_each_pair's_order": {"agree": 1, "disagree": 0}, "mean_difference": 0.27, "mean_absolute_difference_as_percent_of_the_mean_size": 117.4, "mean_absolute_difference_in_changes_between_members_as_percent_of_their_mean_size": 8.7}, "RPBE against r²SCAN+rVV10": {"on_each_member's_sign": {"agree": 1, "disagree": 1}, "on_each_pair's_order": {"agree": 1, "disagree": 0}, "mean_difference": 0.87, "mean_absolute_difference_as_percent_of_the_mean_size": 378.3, "mean_absolute_difference_in_changes_between_members_as_percent_of_their_mean_size": 30.4}}}, {"quantity": "the adsorption energy, in eV", "methods_and_checks": ["Plane-wave PAW DFT on slabs in the DFT code, with no zero-point terms. A learned potential proposed the structures, r²SCAN+rVV10 converged them, and any other method is a single point on those. This sort of step missed our check against measurements. Against 3 measured activation energies of hydrides' and HCl's sticking on Si(001) and Ge(001), with zero-point terms added and the lowest of our mechanisms for each, r²SCAN+rVV10 was off by 0.33 eV on average (98% of their mean size), and too low in each. On the same structures the error was 0.26 eV (77%) in HSE06-D3(BJ), 0.21 eV (62%) in rev-vdW-DF2, 0.19 eV (57%) in RPBE. An apparent activation energy of sticking is only a rough measure of the saddle's energy from the gas. RPBE has no dispersion term, so can put a state that dispersion binds, as it does a large adsorbed molecule, far too high. The methods' agreement is therefore also counted without it."], "members": [{"member": "at a threefold atom at the trench's edge and the dimer atom that it bears (bare Ga and bare As)", "r²SCAN+rVV10": -1.38, "HSE06-D3(BJ)": -1.6, "rev-vdW-DF2": -1.14, "RPBE": -0.29, "ωB97M-V": -1.39}, {"member": "at the two atoms of one dimer (bare As and bare As)", "note": "Its own record lists a doubt. ", "r²SCAN+rVV10": -1.38, "HSE06-D3(BJ)": -1.6, "rev-vdW-DF2": -1.14, "RPBE": -0.29, "ωB97M-V": -1.39}], "agreement": {"margin": 0.03, "all methods but RPBE": {"on_each_member's_sign": {"agree": 2, "disagree": 0}, "on_each_pair's_order": {"agree": 0, "disagree": 0, "too_close_to_tell": 1}}, "all methods": {"on_each_member's_sign": {"agree": 2, "disagree": 0}, "on_each_pair's_order": {"agree": 0, "disagree": 0, "too_close_to_tell": 1}}, "HSE06-D3(BJ) against r²SCAN+rVV10": {"on_each_member's_sign": {"agree": 2, "disagree": 0}, "on_each_pair's_order": {"agree": 0, "disagree": 0, "too_close_to_tell": 1}, "mean_difference": -0.22, "mean_absolute_difference_as_percent_of_the_mean_size": 15.9, "mean_absolute_difference_in_changes_between_members_as_percent_of_their_mean_size": null}, "rev-vdW-DF2 against r²SCAN+rVV10": {"on_each_member's_sign": {"agree": 2, "disagree": 0}, "on_each_pair's_order": {"agree": 0, "disagree": 0, "too_close_to_tell": 1}, "mean_difference": 0.24, "mean_absolute_difference_as_percent_of_the_mean_size": 17.4, "mean_absolute_difference_in_changes_between_members_as_percent_of_their_mean_size": null}, "ωB97M-V against r²SCAN+rVV10": {"on_each_member's_sign": {"agree": 2, "disagree": 0}, "on_each_pair's_order": {"agree": 0, "disagree": 0, "too_close_to_tell": 1}, "mean_difference": -0.01, "mean_absolute_difference_as_percent_of_the_mean_size": 0.7, "mean_absolute_difference_in_changes_between_members_as_percent_of_their_mean_size": null}, "RPBE against r²SCAN+rVV10": {"on_each_member's_sign": {"agree": 2, "disagree": 0}, "on_each_pair's_order": {"agree": 0, "disagree": 0, "too_close_to_tell": 1}, "mean_difference": 1.09, "mean_absolute_difference_as_percent_of_the_mean_size": 79.0, "mean_absolute_difference_in_changes_between_members_as_percent_of_their_mean_size": null}}}, {"quantity": "the reaction energy, in eV", "methods_and_checks": ["Plane-wave PAW DFT on slabs in the DFT code, with no zero-point terms. A learned potential proposed the structures, r²SCAN+rVV10 converged them, and any other method is a single point on those. This sort of step missed our check against measurements. Against 3 measured activation energies of hydrides' and HCl's sticking on Si(001) and Ge(001), with zero-point terms added and the lowest of our mechanisms for each, r²SCAN+rVV10 was off by 0.33 eV on average (98% of their mean size), and too low in each. On the same structures the error was 0.26 eV (77%) in HSE06-D3(BJ), 0.21 eV (62%) in rev-vdW-DF2, 0.19 eV (57%) in RPBE. An apparent activation energy of sticking is only a rough measure of the saddle's energy from the gas. RPBE has no dispersion term, so can put a state that dispersion binds, as it does a large adsorbed molecule, far too high. The methods' agreement is therefore also counted without it."], "members": [{"member": "at a threefold atom at the trench's edge and the dimer atom that it bears (bare Ga and bare As)", "r²SCAN+rVV10": -0.93, "HSE06-D3(BJ)": -1.17, "rev-vdW-DF2": -0.71, "RPBE": 0.15, "ωB97M-V": -1.03}, {"member": "at the two atoms of one dimer (bare As and bare As)", "note": "Its own record lists a doubt. ", "r²SCAN+rVV10": -0.64, "HSE06-D3(BJ)": -0.86, "rev-vdW-DF2": -0.47, "RPBE": 0.41, "ωB97M-V": -0.74}], "agreement": {"margin": 0.03, "all methods but RPBE": {"on_each_member's_sign": {"agree": 2, "disagree": 0}, "on_each_pair's_order": {"agree": 1, "disagree": 0}}, "all methods": {"on_each_member's_sign": {"agree": 0, "disagree": 2}, "on_each_pair's_order": {"agree": 1, "disagree": 0}}, "HSE06-D3(BJ) against r²SCAN+rVV10": {"on_each_member's_sign": {"agree": 2, "disagree": 0}, "on_each_pair's_order": {"agree": 1, "disagree": 0}, "mean_difference": -0.23, "mean_absolute_difference_as_percent_of_the_mean_size": 29.3, "mean_absolute_difference_in_changes_between_members_as_percent_of_their_mean_size": 6.9}, "rev-vdW-DF2 against r²SCAN+rVV10": {"on_each_member's_sign": {"agree": 2, "disagree": 0}, "on_each_pair's_order": {"agree": 1, "disagree": 0}, "mean_difference": 0.195, "mean_absolute_difference_as_percent_of_the_mean_size": 24.8, "mean_absolute_difference_in_changes_between_members_as_percent_of_their_mean_size": 17.2}, "ωB97M-V against r²SCAN+rVV10": {"on_each_member's_sign": {"agree": 2, "disagree": 0}, "on_each_pair's_order": {"agree": 1, "disagree": 0}, "mean_difference": -0.1, "mean_absolute_difference_as_percent_of_the_mean_size": 12.7, "mean_absolute_difference_in_changes_between_members_as_percent_of_their_mean_size": 0.0}, "RPBE against r²SCAN+rVV10": {"on_each_member's_sign": {"agree": 0, "disagree": 2}, "on_each_pair's_order": {"agree": 1, "disagree": 0}, "mean_difference": 1.06, "mean_absolute_difference_as_percent_of_the_mean_size": 135.7, "mean_absolute_difference_in_changes_between_members_as_percent_of_their_mean_size": 10.3}}}]}